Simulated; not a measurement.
{"formula": "Y3Zr4", "space_group": "P6_3/m", "property": "optical response and colour of a metal", "method": {"name": "r²SCAN", "program": "dft", "known_error": "In our tests on 21 metals, its reflectance near 633 nm missed the measured one by 4 percentage points in the median, but by 19 to 28 in copper, TiN and AuAl₂, and in an earlier test by 38 in VN."}, "notes": ["The spectrum is that of independent particles, without local fields or spin–orbit coupling. The free electrons' damping isn't calculated, but taken as 0.1 eV. The transitions between bands are smeared by 0.1 eV, and their lifetimes, which would smooth peaks and dips, are left out.", "A reflectance is a flat surface's at normal incidence, and the colour is that of its mirror reflection in daylight. They and ε are means over polarisations. The film is free-standing and has that mean ε, and the sunlight is AM1.5G. The sphere is far smaller than the wavelength, and a value for a range is a mean over photon energy.", "The lowest plasmon is taken as the first energy at which ε₁ rises through zero with an ε₂ under 2, or under 5 if that zero is sharp. The strongest peak of energy loss can lie far higher. Over 8 eV ε₁ often grazes zero, so the plasmon can be many eV wide, and another zero could have counted. Its energy hasn't been tested against measurement."], "structure": {"cell": {"a": 9.041, "c": 5.34}, "sites": [["Y", "6h", 0.4622, 0.0937, 0.25], ["Zr", "2c", "1/3", "2/3", 0.25], ["Zr", "6h", 0.0493, 0.8251, 0.25]], "relaxed_in": "r²SCAN", "starting_structure": "a calculated one from the Open Quantum Materials Database"}, "values": {"unscreened_plasma_energy_of_free_electrons_eV": 2.29, "least_unscreened_plasma_energy_over_polarisations_eV": 2.06, "polarisation_of_plasmon_and_onset": "across c", "lowest_plasmon_eV": 14.22, "interband_onset_eV": null, "reflectance_percent": {"450 nm": 59, "550 nm": 57, "633 nm": 59, "650 nm": 59}, "permittivity_at_633_nm": {"ε1": -4.0, "ε2": 23}, "interband_ε2": {"0.5 eV": 62, "0.75 eV": 49, "1 eV": 36, "1.25 eV": 32, "1.5 eV": 31, "2 eV": 22, "3 eV": 13, "5 eV": 5.7}, "plasmonic_quality_−ε1/ε2_at_633_nm": 0.17, "colour_CIELAB": {"L*": 80, "a*": 2, "b*": -1, "C*": 2}, "sunlight_absorbed_by_an_opaque_piece_percent": 40, "daylight_through_a_10_nm_film_percent": 21, "width_of_hyperbolic_range_eV": 0.0, "absorption_of_a_small_sphere_in_water_um2_per_um3": {"400 to 700 nm": 15, "700 to 1350 nm": 4.5}, "mean_interband_ε2_from_800_to_2500_nm": 40}, "ground_state": {"method": "r²SCAN", "program": "dft", "energy_above_hull_meV_per_atom": 102, "magnetic_order": "none"}, "notes_on_the_results": {"notes": ["The free electrons' plasma energy is 2.29 eV (2.4 across c and 2.1 along c). The plasmon is given for light polarised across c, where the crystal conducts best. That polarisation's ε₁ first rises through zero at 0.84 eV, but with an ε₂ of 39 that is too damped to count as a plasmon. The lowest zero that is sharp, or has little loss, is the plasmon at 14.22 eV.", "For light polarised across c, the ε₂ of the transitions between bands is already over 1 at 0.3 eV, the lowest energy that is looked at, so no onset is given. A clear window, in which it stays under 1 just above the plasmon, is looked for only where the plasmon lies under 5 eV.", "At 633 nm, depending on the polarisation, it reflects 56% across c and 65% along c, a contrast of 9 points.", "The absorption of a small sphere of it in water has no strong, clear peak between 0.5 and 5 eV, but rises to 90 μm² per μm³ by 5 eV. The sphere's plasmon needs ε₁ near −3.5 and a small ε₂.", "From 7.20 eV to 7.60 eV, ε₁ is negative for one polarisation and positive for another, and that is the widest of several such stretches. But to count as hyperbolic it has to be larger in size than ε₂ in both, and no such range is 0.05 eV wide. Within that stretch it comes nearest at 7.44 eV, where ε is 0.57 + 3.1i across c and −1.3 + 2.3i along c."]}, "run_times": {"this_property": ["r²SCAN single point with independent-particle optics (14 atoms, 200 k-points, 256 bands, k·p interpolation between the k-points): 5.1 min on 4 vCPUs (Intel Xeon)."]}}